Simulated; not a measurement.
{"formula": "Co2PtS4", "space_group": "Fd-3m", "property": "optical response and colour of a metal", "method": {"name": "r²SCAN", "program": "dft", "known_error": "In our tests on 21 metals, its reflectance near 633 nm missed the measured one by 4 percentage points in the median, but by 19 to 28 in copper, TiN and AuAl₂, and in an earlier test by 38 in VN."}, "notes": ["The spectrum is that of independent particles, without local fields or spin–orbit coupling. The free electrons' damping isn't calculated, but taken as 0.1 eV. The transitions between bands are smeared by 0.1 eV, and their lifetimes, which would smooth peaks and dips, are left out.", "A reflectance is a flat surface's at normal incidence, and the colour is that of its mirror reflection in daylight. They and ε are means over polarisations. The film is free-standing and has that mean ε, and the sunlight is AM1.5G. The sphere is far smaller than the wavelength, and a value for a range is a mean over photon energy.", "The lowest plasmon is taken as the first energy at which ε₁ rises through zero with an ε₂ under 2, or under 5 if that zero is sharp. The strongest peak of energy loss can lie far higher. Over 8 eV ε₁ often grazes zero, so the plasmon can be many eV wide, and another zero could have counted. Its energy hasn't been tested against measurement."], "values": {"unscreened_plasma_energy_of_free_electrons_eV": 3.32, "lowest_plasmon_eV": 22.81, "interband_onset_eV": null, "reflectance_percent": {"450 nm": 51, "550 nm": 50, "633 nm": 50, "650 nm": 50}, "permittivity_at_633_nm": {"ε1": 5.7, "ε2": 20}, "interband_ε2": {"0.5 eV": 40, "0.75 eV": 14, "1 eV": 6.1, "1.25 eV": 6.7, "1.5 eV": 19, "2 eV": 20, "3 eV": 10, "5 eV": 4.6}, "colour_CIELAB": {"L*": 76, "a*": -1, "b*": 0, "C*": 1}, "sunlight_absorbed_by_an_opaque_piece_percent": 50, "daylight_through_a_10_nm_film_percent": 24, "absorption_of_a_small_sphere_in_water_um2_per_um3": {"400 to 700 nm": 16, "700 to 1350 nm": 6.5}, "mean_interband_ε2_from_800_to_2500_nm": 14}, "structure": {"origin_choice": 2, "cell": {"a": 9.507}, "sites": [["Co", "16c", 0, 0, 0], ["Pt", "8b", 0.375, 0.375, 0.375], ["S", "32e", 0.2356, 0.2356, 0.2356]], "relaxed_in": "r²SCAN", "starting_structure": "a guess, made by putting other elements into another crystal's structure, and relaxing or resizing it with learned potentials"}, "ground_state": {"method": "r²SCAN", "program": "dft", "energy_above_hull_meV_per_atom": 73, "magnetic_order": "none"}, "notes_on_the_results": {"notes": ["The DFT code found the electrons' ground state again for the spectrum, with its own PAW datasets, at the structure that an earlier build had relaxed. The spectrum's ε₁ includes, at each photon energy, the part from the empty bands above those that are summed, and from the atoms' cores where their datasets allow that.", "The mean ε₁ first rises through zero at 1.04 eV, but with an ε₂ of 6.8 that is too damped to count as a plasmon. The lowest zero that is sharp, or has little loss, is the plasmon at 22.81 eV.", "Up to 8 eV, the mean ε₂ of the transitions between bands has local peaks of 20 at 1.8 eV, 6.1 at 6.4 eV and 5.7 at 7.2 eV. It is already over 1 at 0.3 eV, the lowest energy that is looked at, so no onset is given. A clear window, in which it stays under 1 just above the plasmon, is looked for only where the plasmon lies under 5 eV.", "Between 0.5 and 5 eV, a small sphere of it in water absorbs with its most prominent peak at 1.00 eV, where its cross-section for each volume is 14 μm² per μm³ and ε is −2.2 + 7.2i. By 5 eV that cross-section has risen further, to 94. The sphere's plasmon needs ε₁ near −3.5 and a small ε₂."]}, "run_times": {"this_property": ["r²SCAN single point with independent-particle optics (14 atoms, 7×7×7 k-mesh, 98 empty bands, k·p interpolation between the k-points): 17 s on 16 vCPUs (Intel Xeon)."]}}